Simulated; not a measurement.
{"formula": "RbTbSe2", "space_group": "R-3m", "property": "relaxed structure and ground state", "method": {"name": "MS2", "program": "VASP 6.6.1", "in_general": "The crystal is relaxed with density functional theory in VASP, a plane-wave PAW code, using MS2, a meta-GGA functional, with spin. DFT starts from a learned potential's guess (PET-MAD or PET-OMat) where that lies near the starting structure, and from the starting structure too where the guess goes far. A few collinear magnetic orders are tried wherever a moment survives, and the relaxation keeps the starting symmetry unless such an order lowers it. All this is at 0 K, for perfectly ordered crystals, without zero-point energy, spin–orbit coupling, a Hubbard U or long-range dispersion forces. VASP gives the energies, forces and stresses, and our own optimiser moves the atoms and the cell, with the stress corrected for the finite cutoff. In our tests, runs on one structure settled in states up to 0.17 eV per atom apart, and volumes were up to 8% too small.", "caveats": ["Holding 4f in the core can leave false steps in formation energy against La and Lu, which keep it in the valence. We haven't measured them in MS2. A frozen 4f shell overstates the lanthanides' contraction. In our r²SCAN tests against measured cells, insulators' volumes were typically 2% too large with Pr or Nd and 1 to 2% too small with Dy to Tm, against 0.5% too large with Y, La or Lu.", "Our PAW files hold the 4f electrons of Tb in the core, as those of a trivalent ion, so its 4f moments and levels are left out unless a method treats that shell by name."]}, "notes": ["Tb is calculated as trivalent, with its 4f electrons held in the core, so their moment and levels are left out.", "Holding 4f in the core can leave false steps in formation energy against La and Lu, which keep it in the valence. We haven't measured them in MS2. A frozen 4f shell overstates the lanthanides' contraction. In our r²SCAN tests against measured cells, insulators' volumes were typically 2% too large with Pr or Nd and 1 to 2% too small with Dy to Tm, against 0.5% too large with Y, La or Lu."], "values": {"volume_Å3_per_atom": 30.39, "density_g_per_cm3": 5.5, "formation_energy_eV_per_atom": -1.831, "band_gap_eV": 2.14, "least_direct_gap_eV": 2.86, "magnetic_order_without_4f_moments": "none"}, "structure": {"cell": {"a": 4.213, "c": 23.725}, "sites": [["Rb", "3a", 0, 0, 0], ["Tb", "3b", 0, 0, 0.5], ["Se", "6c", 0, 0, 0.2324]], "relaxed_in": "MS2", "starting_structure": "a measured one from the Crystallography Open Database", "before_relaxation": {"space_group": "R-3m", "cell": {"a": 4.22, "c": 23.631}, "sites": [["Rb", "3a", 0, 0, 0], ["Tb", "3b", 0, 0, 0.5], ["Se", "6c", 0, 0, 0.2327]]}}, "measured": ["Measured at 153 K: a = 4.220 Å and c = 23.631 Å (Deng et al., Inorganic Chemistry, 2002; COD 4318775). The relaxed volume is 0.1% larger. In the measured cell, the relaxed fractional coordinates put every atom within 0.01 Å of its measured place."], "notes_on_the_results": {"notes": ["Relaxed RbTbSe₂: space group R-3m, 4 atoms in the primitive cell, 30.39 Å³ per atom, 5.50 g/cm³", "Neighbours: Rb has 6 Se at 3.41 Å [RbSe₆ octahedron, angles 76 to 104°]. Tb has 6 Se at 2.89 Å [TbSe₆ octahedron, angles 86 to 94°]. Se has 3 Tb at 2.89 Å and 3 Rb at 3.41 Å.", "Formation energy: −1.831 eV per atom, from bcc Rb (space group Im-3m), hcp Tb (space group P6_3/mmc) and trigonal Se (space group P3_121).", "Magnetism: no moments survive from a start with parallel spins. Tb's 4f moment is left out, since its 4f electrons are held in the core.", "Band gap (MS2): 2.14 eV, indirect, from Γ to the zone-boundary point k = (0, 0.5, 1). The least direct gap is 2.86 eV, at the zone-boundary point k = (0, 0.5, 1). Here k is in the reciprocal axes of the conventional cell."]}, "run_times": {"this_calculation": ["VASP, MS2 single point, 2 runs (4 atoms): 39 s (49 k-points, spin-polarised, light settings) and 48 s (196 k-points) on 4 vCPUs (AMD EPYC).", "The learned potential PET-OMat, finite-difference Hessian to precondition DFT's relaxation (4 atoms): 11 s on 4 vCPUs (Intel Xeon).", "VASP, MS2 relaxation (4 atoms, 49 k-points, 3 steps): 69 s on 4 vCPUs (AMD EPYC).", "VASP, MS2 single point with band energies (4 atoms, 100 k-points, bands at 88 k-points): 1.8 min on 4 vCPUs (AMD EPYC).", "Together these used 18 vCPU-minutes."]}}